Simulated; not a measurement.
{"material": "amorphous Hf₀.₉Si₀.₁O₂ on Ge", "family": "amorphous oxides melted in DFT on cubic channels", "design": {"channel": "Ge", "host": "Hf", "guest": "Si", "share": 0.1, "nitrogen": 0}, "what": "one periodic stack of amorphous Hf₀.₉Si₀.₁O₂ and Ge(001), with two interfaces", "formula": "Hf37Ge88O98Si4", "method": "A stack is periodic, with two abrupt interfaces on Ge(001), and has no native oxide, interlayer, hydrogen or fixed charge. The insulator has just enough extra anions to take the electrons of the faces' cut bonds. The insulator was first melted and quenched between the faces by the learned potential PET-MAD. It was melted again by Langevin dynamics in r²SCAN (420 eV, Γ point, steps of 3 fs, every mass set to 25 u), for 3.6 ps at 4500 K, and cooled over 8.1 ps. The channel was held as the potential had left it, and its outer three planes were freed below 1100 K. Then r²SCAN relaxed it for up to about eight steps at one k-point, with the channel's inner planes held, and lined up the two sides by the potentials at their atoms. The insulator's edges are medians over 6 cells of the glass alone, which PET-MAD quenched and r²SCAN relaxed. They are from PBE0 with 1/ε∞ of exact exchange, in one snapshot of PET-MAD's zero-point and 300 K vibrations. The channel's edges are HSE06's at r²SCAN's lattice, with the valence edge raised as spin–orbit coupling raises r²SCAN's. The code is our DFT code, but for the channel's lattice and spin–orbit shift and the glass's ε∞, which are VASP's.", "check_against_measurements": {"summary": "This method failed its check, on eight pairs whose measured values were already known, all by internal photoemission in one group. The insulator's conduction edge over the channel's valence edge was 0.46 eV off about its mean miss (root mean square), where 0.35 was asked. The same stacks gave about 0.6 without the DFT melt, and one value for every pair would give 0.22. The edge lay 0.4 eV too low on silicon, on average, with ZrO₂'s 0.9 eV too low, and 0.4 eV too high on Ge and GaAs. Barriers for holes weren't scored. The channel's gap, which the barrier for electrons subtracts, is unchecked, as are the density, the permittivity and the bonds.", "properties": {}}, "caveats": ["The channel's faces keep much of the shape that the potential gave them. In trials, about three quarters of silicon's bonds to the insulator outlasted the DFT melt, and a third of Ge's and GaAs's. A silica-rich glass may melt only in part, as half or more of a silica layer's bonds outlasted it too.", "A stack has a gap if r²SCAN gives it over 0.3 eV at its one k-point. The others are averaged in, and the mean is unsound if they are the majority.", "By our own rule, a cell is partly crystallised if its cations' strongest Bragg peak is over half a perfect crystal's. Glassy ones have 0.15 to 0.4 of it, and some lie between.", "The hybrid's gaps of these glasses can miss those of real films by about 2 eV either way. Silica's is 9.9 eV against a measured 8.9 (Afanas'ev and Stesmans, 2000)."], "against_photoemission": "This very pair wasn't compared. In the check's HfO₂ on Ge, the insulator's conduction edge over the channel's valence edge is 0.55 eV above one group's measured value, and the barrier for holes is within 0.1 eV of what follows from that group's gap of the insulator. This design may miss by another amount.", "this_stack": {"electron_barrier_ev": 2.484, "hole_barrier_ev": 3.375, "r2scan_gap_at_one_k_point_ev": 0.777}, "mean_of_all_stacks": {"electron_barrier_ev": 2.87, "hole_barrier_ev": 2.992, "percent_with_a_gap": 75.0}, "partly_crystallised": false, "strongest_bragg_peak_of_the_cations": 0.302, "mean_atom_of_the_channel_faces": {"bonds_to_insulator_anions": 1.938, "bonds_to_insulator_cations": 0.0, "bonds_along_the_face": 0.125, "share_with_under_four_bonds": 0.0}, "largest_force_left_ev_angstrom": 0.1, "without_the_dft_melt": {"electron_barrier_ev": 3.219, "hole_barrier_ev": 2.641}, "share_of_face_bonds_that_outlasted_the_dft_melt": 0.33, "share_of_insulator_bonds_that_outlasted_it": 0.16, "oxygen_oxygen_bonds": 0, "structure_from_learned_potential": {"lattice_angstrom": [[11.361, 0.0, 0.0], [0.0, 11.361, 0.0], [0.0, 0.0, 31.475]], "sites_fractional": [["Ge", 0.0361, 0.994, 0.4552], ["Ge", 0.2286, 0.2184, 0.4477], ["Ge", 0.9845, 0.4926, 0.4487], ["Ge", 0.2781, 0.7698, 0.4465], ["Ge", 0.489, 0.9857, 0.4608], ["Ge", 0.7878, 0.2673, 0.4612], ["Ge", 0.5139, 0.5384, 0.4568], ["Ge", 0.7489, 0.7229, 0.4548], ["Ge", 0.1252, 0.3729, 0.4067], ["Ge", 0.3805, 0.1132, 0.4071], ["Ge", 0.1338, 0.8732, 0.4021], ["Ge", 0.3859, 0.6288, 0.4027], ["Ge", 0.6232, 0.3722, 0.4164], ["Ge", 0.8828, 0.1159, 0.413], ["Ge", 0.6312, 0.8745, 0.4125], ["Ge", 0.8709, 0.6204, 0.4023], ["Ge", 0.9977, 0.2471, 0.3629], ["Ge", 0.253, 0.0021, 0.3592], ["Ge", 0.9996, 0.7488, 0.361], ["Ge", 0.2516, 0.4999, 0.3624], ["Ge", 0.5012, 0.2511, 0.3652], ["Ge", 0.7521, 0.9996, 0.3652], ["Ge", 0.5094, 0.7573, 0.3611], ["Ge", 0.7419, 0.492, 0.3625], ["Ge", 0.125, 0.125, 0.3158], ["Ge", 0.375, 0.375, 0.3158], ["Ge", 0.125, 0.625, 0.3158], ["Ge", 0.375, 0.875, 0.3158], ["Ge", 0.625, 0.125, 0.3158], ["Ge", 0.875, 0.375, 0.3158], ["Ge", 0.625, 0.625, 0.3158], ["Ge", 0.875, 0.875, 0.3158], ["Ge", 0.0, 0.0, 0.2707], ["Ge", 0.25, 0.25, 0.2707], ["Ge", 0.0, 0.5, 0.2707], ["Ge", 0.25, 0.75, 0.2707], ["Ge", 0.5, 0.0, 0.2707], ["Ge", 0.75, 0.25, 0.2707], ["Ge", 0.5, 0.5, 0.2707], ["Ge", 0.75, 0.75, 0.2707], ["Ge", 0.125, 0.375, 0.2256], ["Ge", 0.375, 0.125, 0.2256], ["Ge", 0.125, 0.875, 0.2256], ["Ge", 0.375, 0.625, 0.2256], ["Ge", 0.625, 0.375, 0.2256], ["Ge", 0.875, 0.125, 0.2256], ["Ge", 0.625, 0.875, 0.2256], ["Ge", 0.875, 0.625, 0.2256], ["Ge", 0.0, 0.25, 0.1805], ["Ge", 0.25, 0.0, 0.1805], ["Ge", 0.0, 0.75, 0.1805], ["Ge", 0.25, 0.5, 0.1805], ["Ge", 0.5, 0.25, 0.1805], ["Ge", 0.75, 0.0, 0.1805], ["Ge", 0.5, 0.75, 0.1805], ["Ge", 0.75, 0.5, 0.1805], ["Ge", 0.125, 0.125, 0.1354], ["Ge", 0.375, 0.375, 0.1354], ["Ge", 0.125, 0.625, 0.1354], ["Ge", 0.375, 0.875, 0.1354], ["Ge", 0.625, 0.125, 0.1354], ["Ge", 0.875, 0.375, 0.1354], ["Ge", 0.625, 0.625, 0.1354], ["Ge", 0.875, 0.875, 0.1354], ["Ge", 0.0018, 0.9945, 0.0872], ["Ge", 0.2551, 0.2498, 0.0914], ["Ge", 0.9964, 0.5014, 0.0896], ["Ge", 0.2496, 0.755, 0.0877], ["Ge", 0.4909, 0.0068, 0.0897], ["Ge", 0.7488, 0.2529, 0.0873], ["Ge", 0.4932, 0.4998, 0.0882], ["Ge", 0.7569, 0.7494, 0.091], ["Ge", 0.1318, 0.3786, 0.0489], ["Ge", 0.3899, 0.1532, 0.042], ["Ge", 0.135, 0.8816, 0.0366], ["Ge", 0.3644, 0.619, 0.0421], ["Ge", 0.6216, 0.3848, 0.0406], ["Ge", 0.8742, 0.1209, 0.0436], ["Ge", 0.6264, 0.8757, 0.0523], ["Ge", 0.8845, 0.6361, 0.0419], ["Ge", 0.0138, 0.2465, 0.0057], ["Ge", 0.2376, 0.0543, 0.996], ["Ge", 0.0538, 0.7061, 0.9954], ["Ge", 0.1986, 0.5324, 0.9979], ["Ge", 0.5664, 0.2534, 0.9792], ["Ge", 0.7193, 0.0127, 0.0034], ["Ge", 0.5102, 0.7458, 0.0084], ["Ge", 0.7265, 0.5455, 0.9989], ["O", 0.1322, 0.9852, 0.6969], ["O", 0.1539, 0.6096, 0.8558], ["O", 0.736, 0.6306, 0.749], ["O", 0.7323, 0.2454, 0.6144], ["O", 0.5938, 0.389, 0.8106], ["O", 0.2082, 0.6093, 0.7652], ["Hf", 0.3538, 0.1339, 0.7496], ["Hf", 0.8084, 0.1218, 0.6545], ["O", 0.6372, 0.6245, 0.4732], ["Hf", 0.701, 0.8036, 0.7617], ["O", 0.4674, 0.3254, 0.6584], ["O", 0.7338, 0.9555, 0.9529], ["O", 0.8884, 0.3849, 0.4697], ["O", 0.6209, 0.9636, 0.7458], ["O", 0.7777, 0.7331, 0.8898], ["O", 0.7102, 0.2292, 0.6974], ["O", 0.4342, 0.846, 0.9776], ["O", 0.4465, 0.5871, 0.6835], ["O", 0.4241, 0.5137, 0.7699], ["O", 0.0261, 0.7186, 0.9397], ["O", 0.6629, 0.9466, 0.8249], ["O", 0.9205, 0.6026, 0.8317], ["O", 0.0598, 0.243, 0.7543], ["Hf", 0.1879, 0.9325, 0.8219], ["O", 0.0296, 0.8988, 0.4991], ["O", 0.6314, 0.7833, 0.6931], ["Hf", 0.0378, 0.0901, 0.9041], ["O", 0.9927, 0.6195, 0.7472], ["Si", 0.8075, 0.6895, 0.8422], ["Hf", 0.0095, 0.7319, 0.5203], ["O", 0.3797, 0.8853, 0.7249], ["O", 0.3832, 0.8693, 0.4688], ["O", 0.478, 0.2757, 0.7496], ["O", 0.9282, 0.1986, 0.9312], ["O", 0.0086, 0.4412, 0.6979], ["O", 0.8703, 0.0003, 0.8795], ["O", 0.7745, 0.3774, 0.8712], ["Hf", 0.2677, 0.8813, 0.6702], ["O", 0.6847, 0.6091, 0.8356], ["O", 0.3118, 0.0337, 0.9475], ["Hf", 0.6866, 0.9803, 0.893], ["Hf", 0.3538, 0.7188, 0.7542], ["O", 0.6883, 0.2909, 0.9448], ["Hf", 0.4124, 0.4268, 0.7079], ["O", 0.2433, 0.7807, 0.9193], ["O", 0.0216, 0.5761, 0.493], ["O", 0.2541, 0.0249, 0.6287], ["Hf", 0.7988, 0.5713, 0.6152], ["O", 0.7807, 0.2236, 0.5145], ["Hf", 0.8766, 0.2734, 0.565], ["O", 0.2698, 0.2297, 0.7038], ["O", 0.6992, 0.1442, 0.8728], ["Hf", 0.6657, 0.2971, 0.7551], ["O", 0.4634, 0.2338, 0.854], ["Hf", 0.784, 0.8213, 0.6607], ["O", 0.9131, 0.9547, 0.6611], ["Hf", 0.9826, 0.9416, 0.7318], ["O", 0.2317, 0.4736, 0.5602], ["Hf", 0.6455, 0.3589, 0.6526], ["O", 0.6234, 0.5157, 0.6205], ["Hf", 0.0852, 0.6812, 0.8044], ["O", 0.4154, 0.6593, 0.5868], ["O", 0.4376, 0.8412, 0.6457], ["O", 0.1184, 0.151, 0.9757], ["Hf", 0.1672, 0.4632, 0.8835], ["O", 0.8392, 0.838, 0.7234], ["O", 0.5102, 0.0076, 0.9014], ["O", 0.2412, 0.7264, 0.6986], ["O", 0.0438, 0.2753, 0.5496], ["O", 0.8201, 0.7922, 0.8079], ["Hf", 0.8452, 0.0884, 0.8262], ["O", 0.1911, 0.1932, 0.8837], ["Hf", 0.6082, 0.3084, 0.8841], ["Hf", 0.3277, 0.1832, 0.6432], ["O", 0.7693, 0.5238, 0.9457], ["O", 0.0795, 0.8177, 0.8588], ["O", 0.3241, 0.4299, 0.8607], ["Hf", 0.067, 0.0508, 0.6381], ["O", 0.1459, 0.2183, 0.6373], ["O", 0.0904, 0.391, 0.826], ["Hf", 0.6027, 0.5531, 0.7798], ["O", 0.9313, 0.3732, 0.9894], ["O", 0.9847, 0.4308, 0.8948], ["O", 0.8116, 0.408, 0.7698], ["O", 0.8598, 0.6589, 0.6687], ["Hf", 0.2141, 0.308, 0.5501], ["O", 0.4206, 0.5442, 0.5004], ["Hf", 0.4083, 0.3666, 0.8139], ["O", 0.1526, 0.7092, 0.5656], ["Si", 0.5975, 0.0328, 0.7912], ["O", 0.1115, 0.851, 0.6293], ["O", 0.6945, 0.7284, 0.6141], ["O", 0.3046, 0.9776, 0.8672], ["Si", 0.1064, 0.8091, 0.9103], ["O", 0.1299, 0.1121, 0.4707], ["O", 0.944, 0.7139, 0.5852], ["Hf", 0.5224, 0.6725, 0.6345], ["O", 0.613, 0.6517, 0.9774], ["Hf", 0.3955, 0.8673, 0.9164], ["O", 0.4612, 0.0571, 0.7927], ["O", 0.3379, 0.2358, 0.5845], ["O", 0.4712, 0.2447, 0.9348], ["Hf", 0.1307, 0.5818, 0.705], ["O", 0.8535, 0.4431, 0.5775], ["O", 0.5338, 0.7201, 0.7737], ["O", 0.9674, 0.1608, 0.6824], ["Hf", 0.9118, 0.4154, 0.8329], ["O", 0.2844, 0.2653, 0.7905], ["O", 0.6098, 0.4419, 0.7205], ["Hf", 0.3045, 0.6166, 0.5415], ["O", 0.0683, 0.8476, 0.7753], ["O", 0.2149, 0.7083, 0.4918], ["O", 0.9221, 0.1218, 0.6023], ["Hf", 0.859, 0.3603, 0.9311], ["Hf", 0.5335, 0.9385, 0.6876], ["O", 0.5603, 0.4737, 0.8963], ["O", 0.4324, 0.0844, 0.6871], ["O", 0.0938, 0.6214, 0.6437], ["Hf", 0.0963, 0.2896, 0.6971], ["Hf", 0.1174, 0.2159, 0.8107], ["O", 0.0775, 0.9396, 0.9299], ["O", 0.8938, 0.0421, 0.7682], ["O", 0.6842, 0.1485, 0.7899], ["O", 0.2133, 0.0621, 0.78], ["O", 0.928, 0.2381, 0.8292], ["O", 0.6846, 0.9884, 0.6551], ["Si", 0.0757, 0.7225, 0.6094], ["O", 0.5178, 0.7508, 0.8996], ["O", 0.2101, 0.4842, 0.9459], ["O", 0.5984, 0.1136, 0.001], ["Hf", 0.6355, 0.6253, 0.9066], ["O", 0.7974, 0.4486, 0.6645], ["O", 0.2809, 0.7916, 0.8035], ["O", 0.2372, 0.4433, 0.6987], ["Hf", 0.859, 0.5277, 0.7191], ["Hf", 0.3623, 0.1337, 0.8949], ["O", 0.2804, 0.2892, 0.4927], ["O", 0.0528, 0.0592, 0.8388], ["O", 0.8404, 0.7468, 0.4983]]}, "structure_after_r2scan_melt": {"lattice_angstrom": [[11.361, 0.0, 0.0], [0.0, 11.361, 0.0], [0.0, 0.0, 31.475]], "sites_fractional": [["Ge", 0.0062, 0.0226, 0.4442], ["Ge", 0.2252, 0.2346, 0.4594], ["Ge", 0.9989, 0.4998, 0.4508], ["Ge", 0.2857, 0.7634, 0.4457], ["Ge", 0.5113, 0.941, 0.4547], ["Ge", 0.792, 0.2768, 0.4582], ["Ge", 0.5157, 0.5089, 0.4539], ["Ge", 0.7327, 0.7117, 0.4518], ["Ge", 0.1316, 0.3789, 0.4085], ["Ge", 0.377, 0.141, 0.4107], ["Ge", 0.1238, 0.8706, 0.4089], ["Ge", 0.3823, 0.6142, 0.4046], ["Ge", 0.6341, 0.3684, 0.413], ["Ge", 0.8664, 0.1362, 0.4052], ["Ge", 0.6451, 0.8582, 0.4048], ["Ge", 0.8804, 0.6247, 0.4061], ["Ge", 0.0022, 0.2529, 0.3613], ["Ge", 0.2529, 0.9992, 0.3647], ["Ge", 0.9984, 0.7526, 0.3613], ["Ge", 0.2511, 0.5005, 0.3601], ["Ge", 0.5009, 0.2571, 0.3625], ["Ge", 0.749, 0.0033, 0.3609], ["Ge", 0.5015, 0.7498, 0.3606], ["Ge", 0.7526, 0.4986, 0.3636], ["Ge", 0.125, 0.125, 0.3158], ["Ge", 0.375, 0.375, 0.3158], ["Ge", 0.125, 0.625, 0.3158], ["Ge", 0.375, 0.875, 0.3158], ["Ge", 0.625, 0.125, 0.3158], ["Ge", 0.875, 0.375, 0.3158], ["Ge", 0.625, 0.625, 0.3158], ["Ge", 0.875, 0.875, 0.3158], ["Ge", 0.0, 0.0, 0.2707], ["Ge", 0.25, 0.25, 0.2707], ["Ge", 0.0, 0.5, 0.2707], ["Ge", 0.25, 0.75, 0.2707], ["Ge", 0.5, 0.0, 0.2707], ["Ge", 0.75, 0.25, 0.2707], ["Ge", 0.5, 0.5, 0.2707], ["Ge", 0.75, 0.75, 0.2707], ["Ge", 0.125, 0.375, 0.2256], ["Ge", 0.375, 0.125, 0.2256], ["Ge", 0.125, 0.875, 0.2256], ["Ge", 0.375, 0.625, 0.2256], ["Ge", 0.625, 0.375, 0.2256], ["Ge", 0.875, 0.125, 0.2256], ["Ge", 0.625, 0.875, 0.2256], ["Ge", 0.875, 0.625, 0.2256], ["Ge", 0.0, 0.25, 0.1805], ["Ge", 0.25, 0.0, 0.1805], ["Ge", 0.0, 0.75, 0.1805], ["Ge", 0.25, 0.5, 0.1805], ["Ge", 0.5, 0.25, 0.1805], ["Ge", 0.75, 0.0, 0.1805], ["Ge", 0.5, 0.75, 0.1805], ["Ge", 0.75, 0.5, 0.1805], ["Ge", 0.125, 0.125, 0.1354], ["Ge", 0.375, 0.375, 0.1354], ["Ge", 0.125, 0.625, 0.1354], ["Ge", 0.375, 0.875, 0.1354], ["Ge", 0.625, 0.125, 0.1354], ["Ge", 0.875, 0.375, 0.1354], ["Ge", 0.625, 0.625, 0.1354], ["Ge", 0.875, 0.875, 0.1354], ["Ge", 0.9916, 0.002, 0.0854], ["Ge", 0.2587, 0.2446, 0.0894], ["Ge", 0.9942, 0.4966, 0.0896], ["Ge", 0.2469, 0.7579, 0.0911], ["Ge", 0.5008, 0.9975, 0.0886], ["Ge", 0.7427, 0.257, 0.0885], ["Ge", 0.4944, 0.5007, 0.0886], ["Ge", 0.756, 0.745, 0.0899], ["Ge", 0.1273, 0.3723, 0.0467], ["Ge", 0.3865, 0.1247, 0.0394], ["Ge", 0.1251, 0.8759, 0.0411], ["Ge", 0.362, 0.6184, 0.0477], ["Ge", 0.6191, 0.3877, 0.0401], ["Ge", 0.8522, 0.1272, 0.0384], ["Ge", 0.6265, 0.8688, 0.0466], ["Ge", 0.8771, 0.6232, 0.0405], ["Ge", 0.0131, 0.2391, 0.0022], ["Ge", 0.2246, 0.0327, 0.9961], ["Ge", 0.0537, 0.6964, 0.0037], ["Ge", 0.205, 0.5369, 0.0051], ["Ge", 0.5131, 0.2565, 0.9899], ["Ge", 0.7109, 0.9975, 0.9902], ["Ge", 0.5036, 0.7298, 0.0071], ["Ge", 0.7172, 0.5362, 0.9942], ["O", 0.0681, 0.9012, 0.6253], ["O", 0.121, 0.7921, 0.7599], ["O", 0.5644, 0.321, 0.705], ["O", 0.111, 0.1395, 0.4421], ["O", 0.5693, 0.8409, 0.9015], ["O", 0.4645, 0.8139, 0.7285], ["Hf", 0.5152, 0.1125, 0.8384], ["Hf", 0.1398, 0.0407, 0.5294], ["O", 0.616, 0.6206, 0.4701], ["Hf", 0.7777, 0.6067, 0.72], ["O", 0.3378, 0.4441, 0.6651], ["O", 0.9686, 0.4884, 0.8742], ["O", 0.8837, 0.4032, 0.4647], ["O", 0.6417, 0.7126, 0.6812], ["O", 0.42, 0.7769, 0.9603], ["O", 0.6637, 0.8589, 0.7448], ["O", 0.6478, 0.6403, 0.7708], ["O", 0.8637, 0.5654, 0.5764], ["O", 0.1043, 0.5464, 0.7639], ["O", 0.498, 0.503, 0.9121], ["O", 0.5355, 0.4489, 0.7921], ["O", 0.9395, 0.6676, 0.7227], ["O", 0.3189, 0.1775, 0.8277], ["Hf", 0.321, 0.1417, 0.755], ["O", 0.2732, 0.999, 0.4937], ["O", 0.3454, 0.7541, 0.7875], ["Hf", 0.2272, 0.7992, 0.8305], ["O", 0.2308, 0.1799, 0.6338], ["Si", 0.5878, 0.8319, 0.7028], ["Hf", 0.0351, 0.529, 0.5626], ["O", 0.5258, 0.6532, 0.8388], ["O", 0.383, 0.8811, 0.43], ["O", 0.8048, 0.2484, 0.7128], ["O", 0.6189, 0.2617, 0.947], ["O", 0.7959, 0.4903, 0.671], ["O", 0.6812, 0.8376, 0.8259], ["O", 0.0427, 0.363, 0.707], ["Hf", 0.0774, 0.9966, 0.7684], ["O", 0.2927, 0.3401, 0.7653], ["O", 0.4083, 0.0529, 0.8852], ["Hf", 0.9811, 0.6562, 0.892], ["Hf", 0.4019, 0.358, 0.8149], ["O", 0.6095, 0.6483, 0.9766], ["Hf", 0.449, 0.3045, 0.6588], ["O", 0.0865, 0.7181, 0.85], ["O", 0.0213, 0.3532, 0.5606], ["O", 0.2585, 0.9741, 0.7528], ["Hf", 0.8918, 0.2156, 0.5644], ["O", 0.809, 0.2246, 0.5099], ["Hf", 0.1986, 0.2851, 0.5805], ["O", 0.1736, 0.6717, 0.6955], ["O", 0.2679, 0.0038, 0.9417], ["Hf", 0.8539, 0.4246, 0.8201], ["O", 0.2404, 0.5142, 0.9493], ["Hf", 0.7778, 0.733, 0.5627], ["O", 0.4096, 0.6009, 0.5953], ["Hf", 0.67, 0.0142, 0.618], ["O", 0.5222, 0.1228, 0.6245], ["Hf", 0.5246, 0.8004, 0.7911], ["O", 0.3094, 0.7439, 0.5002], ["Hf", 0.1169, 0.3629, 0.7627], ["O", 0.7906, 0.087, 0.5846], ["O", 0.4408, 0.4686, 0.5012], ["O", 0.1095, 0.1288, 0.9821], ["Hf", 0.3366, 0.4069, 0.9156], ["O", 0.5415, 0.9094, 0.6625], ["O", 0.3389, 0.7661, 0.8799], ["O", 0.3733, 0.7194, 0.6628], ["O", 0.2855, 0.0369, 0.576], ["O", 0.4883, 0.964, 0.8068], ["Hf", 0.1005, 0.0622, 0.6456], ["O", 0.4971, 0.2008, 0.7805], ["Hf", 0.8675, 0.1503, 0.8413], ["Hf", 0.3473, 0.8876, 0.5341], ["O", 0.869, 0.9665, 0.848], ["O", 0.7612, 0.2846, 0.8034], ["O", 0.9875, 0.3195, 0.9547], ["Hf", 0.2871, 0.8173, 0.7148], ["O", 0.6752, 0.8491, 0.5944], ["O", 0.9566, 0.1678, 0.6585], ["Hf", 0.7696, 0.952, 0.7885], ["O", 0.3882, 0.2983, 0.9607], ["O", 0.7101, 0.0822, 0.7502], ["O", 0.0487, 0.0201, 0.7062], ["O", 0.1174, 0.6748, 0.5976], ["Hf", 0.4762, 0.4525, 0.5634], ["O", 0.8339, 0.3265, 0.6117], ["Hf", 0.4761, 0.6838, 0.9024], ["O", 0.9347, 0.7957, 0.5724], ["Si", 0.6086, 0.5595, 0.8112], ["O", 0.0504, 0.551, 0.5012], ["O", 0.5588, 0.4098, 0.6244], ["O", 0.6885, 0.0845, 0.8466], ["Si", 0.0788, 0.6651, 0.7366], ["O", 0.5012, 0.0916, 0.4402], ["O", 0.1531, 0.8659, 0.55], ["Hf", 0.2711, 0.5832, 0.6386], ["O", 0.9041, 0.9155, 0.7523], ["Hf", 0.0259, 0.3229, 0.8954], ["O", 0.7043, 0.5052, 0.8457], ["O", 0.6463, 0.4215, 0.5504], ["O", 0.8277, 0.7306, 0.889], ["Hf", 0.3752, 0.0221, 0.6299], ["O", 0.8197, 0.4859, 0.7628], ["O", 0.3129, 0.452, 0.8542], ["O", 0.9888, 0.0105, 0.5002], ["Hf", 0.6565, 0.2495, 0.7515], ["O", 0.2612, 0.9426, 0.6704], ["O", 0.1796, 0.9713, 0.8338], ["Hf", 0.7193, 0.4668, 0.6036], ["O", 0.1813, 0.4617, 0.5972], ["O", 0.7779, 0.7585, 0.5018], ["O", 0.0568, 0.1341, 0.5799], ["Hf", 0.6549, 0.3774, 0.9026], ["Hf", 0.5195, 0.7389, 0.6216], ["O", 0.7736, 0.9504, 0.943], ["O", 0.4275, 0.8709, 0.594], ["O", 0.7658, 0.9999, 0.6687], ["Hf", 0.8691, 0.0741, 0.7088], ["Hf", 0.2277, 0.1065, 0.8765], ["O", 0.0298, 0.1542, 0.8741], ["O", 0.0093, 0.3336, 0.8139], ["O", 0.0327, 0.7015, 0.948], ["O", 0.9273, 0.1055, 0.7837], ["O", 0.7423, 0.4849, 0.942], ["O", 0.6426, 0.6335, 0.5931], ["Si", 0.0701, 0.8093, 0.5875], ["O", 0.8305, 0.3038, 0.8786], ["O", 0.519, 0.2949, 0.8643], ["O", 0.5555, 0.0227, 0.9701], ["Hf", 0.7491, 0.8775, 0.8846], ["O", 0.2037, 0.2275, 0.5173], ["O", 0.3815, 0.1588, 0.696], ["O", 0.1466, 0.1684, 0.7622], ["Hf", 0.9, 0.3357, 0.673], ["Hf", 0.4435, 0.9438, 0.9338], ["O", 0.372, 0.3216, 0.5831], ["O", 0.2059, 0.2774, 0.8998], ["O", 0.5055, 0.9215, 0.5097]]}, "structure_after_r2scan": {"lattice_angstrom": [[11.361, 0.0, 0.0], [0.0, 11.361, 0.0], [0.0, 0.0, 31.475]], "sites_fractional": [["Ge", 0.0036, 0.0141, 0.4445], ["Ge", 0.2221, 0.2379, 0.4576], ["Ge", 0.9952, 0.4998, 0.451], ["Ge", 0.2841, 0.7718, 0.4466], ["Ge", 0.5107, 0.9462, 0.4541], ["Ge", 0.7929, 0.2797, 0.4583], ["Ge", 0.5061, 0.5127, 0.4535], ["Ge", 0.727, 0.7123, 0.451], ["Ge", 0.1282, 0.3802, 0.4087], ["Ge", 0.3718, 0.1416, 0.4103], ["Ge", 0.1255, 0.8729, 0.4071], ["Ge", 0.3763, 0.6178, 0.4048], ["Ge", 0.6283, 0.3706, 0.4143], ["Ge", 0.8692, 0.1353, 0.4055], ["Ge", 0.6432, 0.8611, 0.4046], ["Ge", 0.8781, 0.6245, 0.4061], ["Ge", 0.0034, 0.2533, 0.3613], ["Ge", 0.2527, 0.0022, 0.3633], ["Ge", 1.0, 0.7524, 0.3612], ["Ge", 0.2499, 0.4986, 0.3606], ["Ge", 0.5023, 0.2565, 0.3631], ["Ge", 0.7513, 0.0024, 0.361], ["Ge", 0.5014, 0.7487, 0.3608], ["Ge", 0.7484, 0.4954, 0.3631], ["Ge", 0.125, 0.125, 0.3158], ["Ge", 0.375, 0.375, 0.3158], ["Ge", 0.125, 0.625, 0.3158], ["Ge", 0.375, 0.875, 0.3158], ["Ge", 0.625, 0.125, 0.3158], ["Ge", 0.875, 0.375, 0.3158], ["Ge", 0.625, 0.625, 0.3158], ["Ge", 0.875, 0.875, 0.3158], ["Ge", 0.0, 0.0, 0.2707], ["Ge", 0.25, 0.25, 0.2707], ["Ge", 0.0, 0.5, 0.2707], ["Ge", 0.25, 0.75, 0.2707], ["Ge", 0.5, 0.0, 0.2707], ["Ge", 0.75, 0.25, 0.2707], ["Ge", 0.5, 0.5, 0.2707], ["Ge", 0.75, 0.75, 0.2707], ["Ge", 0.125, 0.375, 0.2256], ["Ge", 0.375, 0.125, 0.2256], ["Ge", 0.125, 0.875, 0.2256], ["Ge", 0.375, 0.625, 0.2256], ["Ge", 0.625, 0.375, 0.2256], ["Ge", 0.875, 0.125, 0.2256], ["Ge", 0.625, 0.875, 0.2256], ["Ge", 0.875, 0.625, 0.2256], ["Ge", 0.0, 0.25, 0.1805], ["Ge", 0.25, 0.0, 0.1805], ["Ge", 0.0, 0.75, 0.1805], ["Ge", 0.25, 0.5, 0.1805], ["Ge", 0.5, 0.25, 0.1805], ["Ge", 0.75, 0.0, 0.1805], ["Ge", 0.5, 0.75, 0.1805], ["Ge", 0.75, 0.5, 0.1805], ["Ge", 0.125, 0.125, 0.1354], ["Ge", 0.375, 0.375, 0.1354], ["Ge", 0.125, 0.625, 0.1354], ["Ge", 0.375, 0.875, 0.1354], ["Ge", 0.625, 0.125, 0.1354], ["Ge", 0.875, 0.375, 0.1354], ["Ge", 0.625, 0.625, 0.1354], ["Ge", 0.875, 0.875, 0.1354], ["Ge", 0.9878, 0.0017, 0.0868], ["Ge", 0.2588, 0.2492, 0.089], ["Ge", 0.9973, 0.4963, 0.0894], ["Ge", 0.2491, 0.7539, 0.0913], ["Ge", 0.5017, 0.9989, 0.0891], ["Ge", 0.7488, 0.2517, 0.0871], ["Ge", 0.4987, 0.4968, 0.091], ["Ge", 0.7569, 0.7459, 0.0891], ["Ge", 0.1294, 0.3737, 0.0454], ["Ge", 0.3874, 0.1284, 0.0413], ["Ge", 0.121, 0.8733, 0.045], ["Ge", 0.3652, 0.6158, 0.0483], ["Ge", 0.6214, 0.3809, 0.0423], ["Ge", 0.8544, 0.1208, 0.0356], ["Ge", 0.6286, 0.8696, 0.0453], ["Ge", 0.8769, 0.6206, 0.0402], ["Ge", 0.0202, 0.2311, 0.0023], ["Ge", 0.2264, 0.025, 0.0045], ["Ge", 0.0529, 0.7001, 0.0045], ["Ge", 0.2071, 0.54, 0.0028], ["Ge", 0.5096, 0.2595, 0.9907], ["Ge", 0.706, 0.9906, 0.9858], ["Ge", 0.5093, 0.7241, 0.0087], ["Ge", 0.7194, 0.525, 0.9943], ["O", 0.0494, 0.907, 0.6267], ["O", 0.1264, 0.8123, 0.7477], ["O", 0.5644, 0.3313, 0.706], ["O", 0.0965, 0.1406, 0.4615], ["O", 0.6025, 0.8186, 0.907], ["O", 0.4523, 0.8163, 0.7302], ["Hf", 0.501, 0.1146, 0.8373], ["Hf", 0.1335, 0.0541, 0.5235], ["O", 0.6061, 0.6262, 0.4685], ["Hf", 0.7787, 0.6211, 0.7188], ["O", 0.3373, 0.4615, 0.665], ["O", 0.985, 0.4996, 0.8752], ["O", 0.8765, 0.4093, 0.4668], ["O", 0.6399, 0.7198, 0.6842], ["O", 0.4324, 0.7645, 0.961], ["O", 0.649, 0.8729, 0.7473], ["O", 0.6449, 0.6466, 0.7719], ["O", 0.8668, 0.5797, 0.5756], ["O", 0.1071, 0.5652, 0.7573], ["O", 0.5089, 0.4949, 0.912], ["O", 0.5506, 0.4433, 0.7912], ["O", 0.9393, 0.686, 0.716], ["O", 0.3157, 0.1955, 0.823], ["Hf", 0.3186, 0.1622, 0.7472], ["O", 0.2687, 0.0003, 0.4904], ["O", 0.3488, 0.7456, 0.7954], ["Hf", 0.268, 0.8348, 0.8368], ["O", 0.2152, 0.191, 0.6304], ["Si", 0.578, 0.8364, 0.7047], ["Hf", 0.038, 0.54, 0.5614], ["O", 0.5314, 0.6506, 0.8402], ["O", 0.3868, 0.8813, 0.4283], ["O", 0.8026, 0.2643, 0.713], ["O", 0.6119, 0.2623, 0.9467], ["O", 0.7925, 0.505, 0.6718], ["O", 0.6789, 0.8458, 0.8269], ["O", 0.0416, 0.3842, 0.7008], ["Hf", 0.0789, 0.0069, 0.7641], ["O", 0.297, 0.356, 0.7612], ["O", 0.3773, 0.0591, 0.8866], ["Hf", 0.0168, 0.6673, 0.891], ["Hf", 0.4035, 0.3656, 0.8129], ["O", 0.6111, 0.6354, 0.9775], ["Hf", 0.452, 0.3301, 0.6581], ["O", 0.1345, 0.7411, 0.8556], ["O", 0.0247, 0.3629, 0.5647], ["O", 0.2671, 0.991, 0.7469], ["Hf", 0.8883, 0.2239, 0.5663], ["O", 0.8162, 0.2236, 0.5097], ["Hf", 0.2004, 0.2958, 0.5777], ["O", 0.1737, 0.6827, 0.6881], ["O", 0.2862, 0.9652, 0.9577], ["Hf", 0.8642, 0.4402, 0.8192], ["O", 0.2407, 0.5244, 0.9465], ["Hf", 0.7793, 0.7477, 0.562], ["O", 0.4122, 0.6189, 0.592], ["Hf", 0.6647, 0.0243, 0.6208], ["O", 0.5253, 0.1388, 0.6246], ["Hf", 0.5218, 0.7967, 0.7934], ["O", 0.3076, 0.7546, 0.5012], ["Hf", 0.119, 0.3845, 0.7566], ["O", 0.781, 0.1053, 0.5873], ["O", 0.4341, 0.4719, 0.501], ["O", 0.1218, 0.1244, 0.9816], ["Hf", 0.337, 0.4111, 0.9148], ["O", 0.5446, 0.9154, 0.6639], ["O", 0.3763, 0.7975, 0.8858], ["O", 0.3733, 0.7372, 0.6589], ["O", 0.2897, 0.066, 0.5692], ["O", 0.4594, 0.9503, 0.8166], ["Hf", 0.0862, 0.0699, 0.642], ["O", 0.4926, 0.1974, 0.7785], ["Hf", 0.8647, 0.1627, 0.8376], ["Hf", 0.3462, 0.9016, 0.5344], ["O", 0.8585, 0.9839, 0.8474], ["O", 0.7741, 0.2977, 0.8008], ["O", 0.9883, 0.316, 0.9561], ["Hf", 0.2804, 0.8367, 0.7061], ["O", 0.6695, 0.8664, 0.592], ["O", 0.9473, 0.1806, 0.6556], ["Hf", 0.7611, 0.9633, 0.7881], ["O", 0.3863, 0.318, 0.9646], ["O", 0.7087, 0.0958, 0.7493], ["O", 0.0421, 0.0346, 0.7033], ["O", 0.1195, 0.6863, 0.5962], ["Hf", 0.4735, 0.4641, 0.5629], ["O", 0.8285, 0.3438, 0.6101], ["Hf", 0.5036, 0.6781, 0.906], ["O", 0.9385, 0.8045, 0.5673], ["Si", 0.6137, 0.5595, 0.8117], ["O", 0.0513, 0.5558, 0.5], ["O", 0.5613, 0.4337, 0.6251], ["O", 0.6753, 0.1008, 0.8357], ["Si", 0.079, 0.6813, 0.7289], ["O", 0.4931, 0.0974, 0.4424], ["O", 0.1569, 0.8866, 0.5538], ["Hf", 0.2714, 0.5983, 0.6354], ["O", 0.8996, 0.9302, 0.7528], ["Hf", 0.0195, 0.3324, 0.8968], ["O", 0.7071, 0.5063, 0.8468], ["O", 0.6417, 0.4381, 0.5497], ["O", 0.865, 0.7342, 0.8794], ["Hf", 0.3655, 0.0602, 0.6256], ["O", 0.8289, 0.5124, 0.7648], ["O", 0.3259, 0.4636, 0.8533], ["O", 0.9866, 0.9802, 0.4985], ["Hf", 0.6542, 0.2638, 0.753], ["O", 0.2556, 0.962, 0.6622], ["O", 0.1698, 0.9913, 0.8287], ["Hf", 0.7198, 0.4853, 0.6021], ["O", 0.1928, 0.4764, 0.5921], ["O", 0.7688, 0.7627, 0.5013], ["O", 0.0483, 0.1361, 0.5756], ["Hf", 0.6535, 0.3767, 0.9022], ["Hf", 0.5194, 0.7598, 0.6193], ["O", 0.7887, 0.9502, 0.9414], ["O", 0.4257, 0.8953, 0.5942], ["O", 0.7685, 0.0066, 0.6699], ["Hf", 0.8648, 0.0885, 0.7096], ["Hf", 0.2147, 0.1302, 0.8669], ["O", 0.0282, 0.17, 0.8692], ["O", 0.0186, 0.3603, 0.8082], ["O", 0.0344, 0.715, 0.9492], ["O", 0.9347, 0.1204, 0.7827], ["O", 0.7468, 0.4731, 0.9426], ["O", 0.6491, 0.6504, 0.594], ["Si", 0.0683, 0.8208, 0.5866], ["O", 0.8369, 0.3122, 0.878], ["O", 0.5104, 0.2896, 0.863], ["O", 0.5596, 0.0152, 0.9633], ["Hf", 0.7648, 0.8704, 0.8841], ["O", 0.2146, 0.2469, 0.5154], ["O", 0.3724, 0.1786, 0.6884], ["O", 0.1458, 0.1865, 0.7562], ["Hf", 0.8948, 0.3498, 0.6714], ["Hf", 0.4349, 0.9319, 0.9303], ["O", 0.3774, 0.3303, 0.5868], ["O", 0.2014, 0.2933, 0.8978], ["O", 0.5058, 0.9234, 0.5085]]}, "definitions": "The barrier for holes is the channel's valence edge less the insulator's, and that for electrons is the insulator's conduction edge less the channel's. By our own rule, the glass's valence edge passes over one filled level for every 20 anions, which in oxides usually puts it 0.2 to 0.7 eV under the highest, and with nitrogen can put it further. Its conduction edge passes over up to as many empty levels that are spread over fewer than ten atoms.", "run_times": ["r²SCAN and HSE06 on the channel's crystal in our DFT code (8 atoms): 44 s on 16 vCPUs (Intel Xeon).", "melt, quench and vibrations of the glass with PET-MAD, 6 runs (99 atoms): 1,576 to 2,757 s each on 4 vCPUs (AMD EPYC).", "r²SCAN relaxation of the glass in our DFT code, 6 runs (99 atoms): 158 to 299 s each on 16 vCPUs (AMD EPYC, Intel Xeon).", "levels of the glass in our DFT code, once with HSE06 and twice with dielectric-dependent PBE0, 6 runs (99 atoms): 419 to 753 s each on 16 vCPUs (AMD EPYC, Intel Xeon).", "melt and quench of the insulator on the channel with PET-MAD, 4 runs (227 atoms): 627 to 1,348 s each on 16 vCPUs (AMD EPYC, Intel Xeon).", "r²SCAN dynamics of the stack in our DFT code, 156 runs (227 atoms): 1,247 to 5,417 s each on 16 vCPUs (AMD EPYC, Intel Xeon).", "r²SCAN relaxation of the stack in our DFT code, 8 runs (227 atoms): 374 to 688 s each on 16 vCPUs (AMD EPYC, Intel Xeon)."]}